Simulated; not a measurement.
{"material": "amorphous SiO₂/largely crystalline HfO₂ with an oxide layer of 50% B and 50% P", "family": "dipole layers between amorphous silica and largely crystalline hafnia", "design": {"dopant": "P", "codopant": "B", "share": 50}, "added_cations_1e14_per_cm2": {"B": 3.63, "P": 3.63}, "method": "Learned potentials made this structure. NEP89 quenched the two films, and PET-MAD relaxed them, and then, with every mass set to 25 u, melted the middle of the stack at 5000 K, held it at 3200 K for 4.5 ps, cooled it to 1400 K in 9 ps and then to 100 K, and relaxed it. r²SCAN at 500 eV (PAW, Γ point, dipole correction) then relaxed it for up to 12 steps, towards 0.12 eV/Å. Atoms tagged 0 stayed where the potentials put them, and those tagged 2 moved as one body. The undoped stacks' and crystalline oxides' values were calculated beforehand in the DFT code, with the same PAW files. A threshold shift is the vacuum step of a blank, which is the same stack with a layer of HfO₂, less this stack's. In trials with P alone, no chain of bonds joined the silica to the hafnia in 3 of 16 cells. The shift of such a cell is that of two separate faces with the oxide between them, and not of a bonded gate stack.", "check_against_measurements": "This method missed its check: for six elements, differences between mean shifts were 0.32 V off, where 0.25 was allowed and predicting no change gives 0.44. That supports a large change's direction, and not its size. The other quantities are unchecked. No measured shift was compared for B. No measured shift was compared for P.", "limits": "There is no silicon channel, gate metal or fixed charge, and the layer was put at the interface by hand. The potentials have no explicit long-range electrostatics. PET-MAD's energies favour large dipoles more than r²SCAN's do, so it probably exaggerates differences between layers. The slab's free faces can set its gap. The melt's height is fixed by an assumed volume for each oxide, which the added thickness mostly repeats.", "note": "This is one small glass. Its step scatters from glass to glass by 0.6 to 1.2 V, depending on the layer, so only the mean of many is a prediction. A state's shares are as the DFT code divides it among the atoms, and another division would give other shares.", "zero_of_the_shifts": "The blank only adds HfO₂ to HfO₂, which should shift nothing, yet its vacuum step lies 0.26 ± 0.05 V from that of the stack with no layer, for an unknown cause. So the zero of these shifts is unsure by about that much, and those from the blank were mostly more negative than the measured ones.", "threshold_shift_of_all_cells_V": {"mean": -0.343, "standard_error": 0.113, "cells": 126, "mean_from_the_stack_with_no_layer": -0.078}, "r2SCAN": {"vacuum_step_hafnia_less_silica_eV": -0.979, "slab_gap_eV": 4.414, "highest_filled_state_shares": {"Si": 0.0, "O": 0.95, "Hf": 0.05, "P": 0.0, "B": 0.0}, "lowest_empty_state_shares": {"Si": 0.0, "O": 0.39, "Hf": 0.61, "P": 0.0, "B": 0.0}, "threshold_shift_V": -1.326, "largest_force_left_eV_per_angstrom": 0.307, "dopants": {"B": {"effective_coordination_number": 2.94, "oxygen_bond_angstrom": 1.368, "share_of_its_oxygens_on_Si": 0.42, "share_of_its_oxygens_on_Hf": 0.5}, "P": {"effective_coordination_number": 3.95, "oxygen_bond_angstrom": 1.529, "share_of_its_oxygens_on_Si": 0.27, "share_of_its_oxygens_on_Hf": 0.6}}, "Si_O_Si_bridges": 41, "oxygens_on_one_Si": 14, "O_O_bonds": 0}, "structure_from_the_learned_potentials": {"cell_angstrom": [10.5, 10.5, 30.0], "elements": "Si O Si Si Si O O Si O O Si O O O O O Si O Si O O O O Si O Si Si O O O O Si O O O Si Si Si O O O Si Si Si Si O Si O O O O O O Si O O Si O O O O O O O O O Si O O Si O O Hf Hf O O O O Hf O Hf O O O O O O O Hf O O O O Hf Hf O O O Hf Hf O O Hf Hf O O O Hf O O O O O O O Hf Hf O Hf O O O O O O O O Hf O Hf O Hf Hf O O Hf O Hf O Hf O Hf Hf O O O O O P O O B O O O B O B O O O P P O B O O P", "tags": "000101000001100001110101011000110100001110110110101011000011010011101011212221211122111211212222122122212211221122212211112211121211211221221111111111111111111111111111", "positions_angstrom": [[4.517, 4.554, 6.487], [3.075, 4.313, 7.18], [4.161, 9.939, 6.504], [6.058, 8.212, 11.965], [8.043, 7.101, 6.57], [3.967, 0.794, 10.592], [4.951, 3.144, 5.831], [3.866, 0.668, 8.985], [1.1, 3.578, 8.847], [8.564, 9.489, 8.936], [5.426, 1.963, 6.848], [9.089, 0.403, 11.03], [9.946, 2.145, 12.817], [9.339, 2.092, 8.575], [1.422, 2.11, 6.74], [8.844, 5.83, 5.973], [1.598, 0.598, 7.32], [6.394, 6.649, 11.974], [2.785, 1.053, 11.699], [7.094, 9.065, 11.068], [9.036, 8.365, 6.632], [5.219, 2.764, 14.201], [6.899, 2.22, 7.413], [9.946, 8.81, 15.192], [2.257, 0.732, 8.799], [5.027, 4.219, 13.461], [8.609, 9.425, 10.557], [7.51, 6.721, 8.067], [4.508, 1.939, 8.202], [8.569, 0.456, 6.678], [1.76, 8.263, 11.889], [0.285, 8.602, 12.482], [5.689, 4.797, 7.594], [3.452, 4.695, 13.478], [2.621, 10.382, 6.285], [6.006, 6.187, 8.366], [9.541, 4.578, 6.689], [8.461, 1.982, 7.194], [4.49, 8.465, 11.665], [5.714, 5.84, 9.908], [9.651, 8.368, 11.315], [9.264, 9.726, 7.468], [2.223, 3.672, 13.277], [3.12, 7.678, 15.516], [1.624, 3.633, 7.294], [1.242, 1.015, 11.148], [10.342, 0.858, 11.958], [5.227, 0.574, 6.033], [5.496, 4.435, 11.865], [0.638, 4.596, 6.43], [0.897, 4.338, 12.629], [5.017, 7.252, 7.645], [0.145, 10.142, 12.964], [3.163, 8.758, 12.57], [9.304, 4.631, 8.322], [4.519, 5.859, 5.496], [5.155, 7.275, 6.019], [0.322, 10.137, 7.513], [7.872, 6.976, 14.437], [3.046, 10.362, 12.788], [6.736, 7.377, 5.635], [0.461, 8.681, 18.12], [4.384, 8.617, 5.598], [4.37, 9.854, 8.144], [0.133, 7.944, 13.981], [9.664, 3.705, 10.774], [9.894, 3.72, 12.406], [8.979, 3.137, 6.172], [3.31, 7.945, 13.949], [10.008, 3.449, 9.207], [2.902, 2.506, 12.362], [8.784, 4.391, 13.372], [3.724, 2.939, 22.984], [1.531, 6.03, 20.585], [8.967, 1.528, 22.498], [3.726, 1.566, 24.458], [1.977, 4.056, 22.682], [2.434, 3.61, 19.267], [0.225, 2.942, 22.979], [3.443, 5.25, 20.715], [5.464, 1.59, 20.229], [0.866, 0.109, 20.257], [5.473, 1.528, 22.498], [3.722, 6.826, 24.429], [0.746, 4.115, 17.409], [7.189, 5.302, 19.726], [7.236, 2.584, 20.801], [1.979, 9.313, 22.67], [6.289, 4.502, 18.192], [3.876, 2.924, 20.886], [7.225, 4.387, 24.502], [10.262, 5.27, 20.505], [3.721, 4.384, 24.504], [0.228, 8.196, 22.95], [5.473, 5.534, 24.068], [8.973, 4.053, 22.687], [9.627, 7.789, 16.388], [3.73, 9.622, 24.488], [8.978, 0.272, 24.076], [8.658, 6.442, 20.312], [5.472, 4.054, 22.692], [0.227, 4.387, 24.497], [7.227, 8.193, 22.954], [2.576, 5.067, 17.524], [0.224, 6.826, 24.422], [5.47, 6.781, 22.476], [6.338, 10.4, 19.916], [9.042, 2.04, 20.155], [5.482, 9.311, 22.673], [1.977, 6.786, 22.472], [0.292, 2.642, 20.856], [2.017, 6.549, 18.748], [7.222, 1.568, 24.459], [0.229, 9.624, 24.488], [0.227, 1.568, 24.449], [8.906, 0.824, 16.743], [3.729, 8.194, 22.952], [7.222, 6.827, 24.43], [5.495, 2.146, 16.134], [3.566, 8.292, 20.668], [9.093, 4.989, 16.54], [9.041, 3.475, 18.572], [8.969, 6.783, 22.472], [7.231, 9.623, 24.493], [6.781, 3.724, 16.337], [3.733, 0.497, 20.321], [2.139, 1.085, 15.857], [1.976, 5.534, 24.06], [4.492, 5.166, 18.008], [7.222, 2.94, 22.985], [5.902, 5.254, 14.305], [1.724, 9.006, 19.589], [8.974, 5.534, 24.063], [0.538, 7.878, 20.791], [7.222, 7.937, 20.861], [5.48, 0.272, 24.077], [1.98, 1.53, 22.496], [7.732, 5.011, 14.974], [8.977, 9.311, 22.671], [1.98, 0.272, 24.074], [10.298, 10.223, 15.837], [2.082, 1.618, 20.352], [5.516, 8.692, 20.222], [2.469, 0.044, 18.13], [7.079, 0.964, 16.117], [6.747, 8.604, 16.049], [8.967, 0.752, 18.684], [5.607, 2.551, 18.407], [7.31, 8.348, 14.598], [2.344, 6.383, 15.981], [6.238, 8.711, 13.567], [2.45, 2.448, 15.686], [9.65, 2.584, 16.32], [9.092, 7.289, 18.615], [5.649, 8.138, 18.262], [9.925, 7.909, 17.755], [3.387, 3.081, 16.428], [5.865, 5.596, 11.247], [2.589, 9.122, 16.117], [4.638, 7.452, 16.097], [6.717, 6.271, 16.902], [5.913, 7.538, 16.913], [9.774, 3.829, 17.249], [4.407, 0.343, 16.503], [3.323, 4.035, 20.234], [8.464, 9.332, 14.486], [1.743, 3.041, 14.688], [2.934, 0.038, 16.698]]}, "structure_after_r2SCAN": {"cell_angstrom": [10.5, 10.5, 30.0], "elements": "Si O Si Si Si O O Si O O Si O O O O O Si O Si O O O O Si O Si Si O O O O Si O O O Si Si Si O O O Si Si Si Si O Si O O O O O O Si O O Si O O O O O O O O O Si O O Si O O Hf Hf O O O O Hf O Hf O O O O O O O Hf O O O O Hf Hf O O O Hf Hf O O Hf Hf O O O Hf O O O O O O O Hf Hf O Hf O O O O O O O O Hf O Hf O Hf Hf O O Hf O Hf O Hf O Hf Hf O O O O O P O O B O O O B O B O O O P P O B O O P", "tags": "000101000001100001110101011000110100001110110110101011000011010011101011212221211122111211212222122122212211221122212211112211121211211221221111111111111111111111111111", "positions_angstrom": [[4.517, 4.554, 6.487], [3.075, 4.313, 7.18], [4.161, 9.939, 6.504], [6.192, 8.314, 11.895], [8.043, 7.101, 6.57], [4.046, 0.821, 10.569], [4.951, 3.144, 5.831], [3.866, 0.668, 8.985], [1.1, 3.578, 8.847], [8.564, 9.489, 8.936], [5.426, 1.963, 6.848], [9.29, 0.462, 10.943], [10.008, 2.144, 12.84], [9.339, 2.092, 8.575], [1.422, 2.11, 6.74], [8.844, 5.83, 5.973], [1.598, 0.598, 7.32], [6.531, 6.753, 11.891], [2.937, 1.101, 11.733], [7.251, 9.197, 11.082], [9.036, 8.365, 6.632], [5.549, 2.91, 14.173], [6.899, 2.22, 7.413], [10.179, 9.059, 14.983], [2.257, 0.732, 8.799], [5.216, 4.349, 13.485], [8.747, 9.49, 10.537], [7.51, 6.721, 8.067], [4.508, 1.939, 8.202], [8.569, 0.456, 6.678], [1.926, 8.289, 11.719], [0.468, 8.63, 12.351], [5.689, 4.797, 7.594], [3.614, 4.715, 13.572], [2.621, 10.382, 6.285], [6.006, 6.187, 8.366], [9.541, 4.578, 6.689], [8.461, 1.982, 7.194], [4.657, 8.577, 11.479], [5.703, 5.889, 9.901], [9.798, 8.407, 11.226], [9.264, 9.726, 7.468], [2.438, 3.629, 13.378], [3.404, 7.774, 15.278], [1.624, 3.633, 7.294], [1.402, 1.204, 11.175], [10.491, 0.93, 11.923], [5.227, 0.574, 6.033], [5.605, 4.544, 11.876], [0.638, 4.596, 6.43], [1.083, 4.229, 12.71], [5.017, 7.252, 7.645], [0.349, 10.169, 12.84], [3.332, 8.766, 12.407], [9.304, 4.631, 8.322], [4.519, 5.859, 5.496], [5.155, 7.275, 6.019], [0.322, 10.137, 7.513], [8.097, 7.135, 14.279], [3.167, 10.343, 12.75], [6.736, 7.377, 5.635], [0.777, 9.122, 17.941], [4.384, 8.617, 5.598], [4.37, 9.854, 8.144], [0.332, 8.029, 13.867], [9.781, 3.703, 10.79], [10.052, 3.717, 12.422], [8.979, 3.137, 6.172], [3.591, 7.825, 13.686], [10.008, 3.449, 9.207], [3.171, 2.504, 12.451], [8.954, 4.479, 13.316], [4.029, 3.396, 22.855], [1.887, 6.521, 20.448], [9.272, 1.985, 22.37], [4.031, 2.024, 24.329], [2.282, 4.514, 22.553], [2.664, 4.222, 19.328], [0.53, 3.399, 22.85], [3.841, 5.791, 20.679], [5.707, 1.873, 20.123], [1.267, 0.767, 19.635], [5.778, 1.985, 22.369], [4.027, 7.283, 24.3], [1.075, 4.387, 17.314], [7.52, 5.699, 19.583], [7.493, 2.96, 20.648], [2.284, 9.77, 22.541], [6.63, 4.73, 18.127], [4.263, 3.431, 20.739], [7.53, 4.844, 24.374], [10.628, 5.742, 20.427], [4.026, 4.841, 24.375], [0.533, 8.654, 22.821], [5.778, 5.992, 23.939], [9.278, 4.511, 22.558], [9.884, 8.138, 16.268], [4.035, 10.08, 24.359], [9.282, 0.729, 23.947], [8.986, 6.853, 20.194], [5.777, 4.512, 22.563], [0.532, 4.844, 24.368], [7.532, 8.65, 22.825], [2.88, 5.398, 17.467], [0.529, 7.284, 24.293], [5.775, 7.239, 22.347], [6.423, 10.618, 19.759], [9.293, 2.432, 20.031], [5.787, 9.768, 22.544], [2.282, 7.243, 22.343], [0.516, 3.093, 20.762], [2.376, 6.952, 18.573], [7.527, 2.026, 24.331], [0.534, 10.081, 24.359], [0.532, 2.025, 24.32], [9.262, 1.042, 16.678], [4.034, 8.651, 22.823], [7.527, 7.284, 24.302], [5.832, 2.312, 16.092], [3.862, 8.721, 20.592], [9.45, 5.242, 16.326], [9.334, 3.871, 18.453], [9.274, 7.24, 22.344], [7.536, 10.081, 24.364], [7.1, 3.923, 16.275], [3.878, 1.035, 20.085], [2.403, 1.163, 16.328], [2.281, 5.992, 23.932], [4.813, 5.373, 17.948], [7.527, 3.398, 22.856], [6.073, 5.438, 14.281], [2.075, 9.504, 19.407], [9.279, 5.992, 23.934], [0.897, 8.379, 20.641], [7.588, 8.334, 20.744], [5.785, 0.73, 23.948], [2.285, 1.987, 22.368], [7.945, 5.192, 14.89], [9.282, 9.769, 22.542], [2.285, 0.73, 23.945], [10.537, 10.505, 15.536], [2.333, 2.247, 20.255], [5.806, 8.839, 20.06], [3.466, -0.535, 17.912], [7.454, 1.167, 16.059], [7.018, 8.767, 15.91], [9.159, 1.1, 18.628], [5.944, 2.768, 18.288], [7.532, 8.503, 14.444], [2.602, 6.538, 15.828], [6.374, 8.817, 13.488], [2.759, 2.477, 15.852], [9.979, 2.819, 16.288], [9.458, 7.673, 18.501], [5.981, 8.264, 18.127], [10.251, 8.306, 17.613], [3.752, 3.172, 16.444], [5.946, 5.688, 11.231], [2.882, 9.306, 15.615], [4.891, 7.634, 15.975], [7.004, 6.434, 16.741], [6.19, 7.7, 16.762], [10.1, 4.122, 17.121], [4.769, 0.469, 16.023], [3.708, 4.585, 20.194], [8.665, 9.492, 14.253], [2.034, 2.908, 14.777], [3.417, -0.013, 16.502]]}, "run_times": ["melt and quench of 2 cells with the learned potential PET-MAD, 64 runs (168 atoms): 2,124 to 6,098 s each on 4 vCPUs (AMD EPYC, Intel Xeon).", "r²SCAN relaxation, 128 runs (168 atoms): 118 to 1,279 s each on 16 vCPUs (AMD EPYC, Intel Xeon).", "HSE06 single point, 4 runs (168 atoms): 417 to 1,063 s each on 16 vCPUs (AMD EPYC, Intel Xeon)."]}